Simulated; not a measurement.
{"formula": "CsSnCl3", "space_group": "Pm-3m", "property": "relaxed structure and ground state", "method": {"name": "r²SCANh", "program": "dft", "in_general": "The crystal is relaxed with density functional theory in a plane-wave PAW code, using r²SCANh, a hybrid of r²SCAN with a tenth of exact exchange, with spin. DFT starts from a learned potential's guess (PET-MAD or PET-OMat) where that lies near the starting structure, and from the starting structure too where the guess goes far. A few collinear magnetic orders are tried wherever a moment survives, and the relaxation keeps the starting symmetry unless such an order lowers it. All this is at 0 K, for perfectly ordered crystals, without zero-point energy, spin–orbit coupling, a Hubbard U or long-range dispersion forces. Here r²SCAN relaxes each crystal first and searches its magnetic orders. r²SCANh then relaxes it again on a coarser k-mesh, and its energy is corrected to the usual mesh by the change that r²SCAN shows between the two. That leaves an error of about 2 meV per atom in an insulator, and up to 20 in a metal. Where both functionals give a crystal no moments and a gap of over 0.15 eV, and r²SCAN shows that the coarser mesh displaces its structure, that is corrected in the same way."}, "structure": {"cell": {"a": 5.565}, "sites": [["Cs", "1a", 0, 0, 0], ["Sn", "1b", 0.5, 0.5, 0.5], ["Cl", "3c", 0, 0.5, 0.5]], "relaxed_in": "r²SCANh", "starting_structure": "a calculated one from the Materials Project", "before_relaxation": {"space_group": "Pm-3m", "cell": {"a": 5.565}, "sites": [["Cs", "1a", 0, 0, 0], ["Sn", "1b", 0.5, 0.5, 0.5], ["Cl", "3c", 0, 0.5, 0.5]]}}, "values": {"volume_Å3_per_atom": 34.48, "density_g_per_cm3": 3.45, "formation_energy_eV_per_atom": -1.627, "band_gap_eV": 1.35, "least_direct_gap_eV": 1.35, "magnetic_order": "none"}, "notes_on_the_results": {"notes": ["Relaxed CsSnCl₃: space group Pm-3m, 5 atoms in the primitive cell, 34.48 Å³ per atom, 3.45 g/cm³", "Neighbours: Cs has 12 Cl at 3.94 Å [CsCl₁₂ cuboctahedron]. Sn has 6 Cl at 2.78 Å [SnCl₆ octahedron]. Cl has 2 Sn at 2.78 Å (180° apart) and 4 Cs at 3.94 Å.", "Formation energy: −1.627 eV per atom, from bcc Cs (space group Im-3m), grey Sn (space group Fd-3m) and Cl₂ molecules.", "Magnetism: no moments.", "r²SCAN had relaxed the crystal to 34.48 Å³ per atom.", "Band gap (r²SCANh): 1.35 eV, direct, at R. On this structure r²SCAN's gap is 0.99 eV, and direct."]}, "run_times": {"this_calculation": ["r²SCAN single point, 3 runs (5 atoms): from 4 s (54 k-points, spin-polarised) to 6 s (54 k-points) on 4 vCPUs (Intel Xeon), summing to 16 s.", "r²SCAN relaxation, 2 runs (5 atoms): 3 s (108 k-points, 2 steps) and 4 s (256 k-points, 4 steps) on 4 vCPUs (AMD EPYC 9R45).", "r²SCANh relaxation (5 atoms, 54 k-points, 2 steps): 16 s on 16 vCPUs (Intel Xeon).", "r²SCAN single point with band energies, 2 runs (5 atoms, 128 k-points): 8 s (bands at 48 k-points) and 8 s (bands at 2 k-points) on 4 vCPUs (Intel Xeon).", "r²SCANh single point (5 atoms, 5×5×5 k-mesh): 10 s on 16 vCPUs (Intel Xeon).", "r²SCANh single point with band energies (5 atoms, 5×5×5 k-mesh, bands at 1 k-point): 17 s on 16 vCPUs (Intel Xeon).", "Together these used 14 vCPU-minutes."]}}